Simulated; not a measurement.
{"what": "Decomposition of Al(N(CH3)2)(CH3)2 in the gas", "formula": "AlC4H12N", "about": "The first step by which one uncharged molecule falls into two, in the gas, which competes with atomic layer deposition. Routes of several steps, chains of radicals, reactions between molecules and those on surfaces weren't searched, and any of them can be far faster. The molecule is a precursor, a co-reactant or a possible by-product of a cycle that deposits a conductor, and may never have been made. Formulas show which atoms are joined, and no multiple bonds.", "method": {"program": "The DFT code, in Gaussian basis sets, with all electrons and scalar relativity (X2C), but for the values that are marked as in plane waves.", "search": "The learned potential OrbMol-v2 searched each species' shapes, conformers and spins. It also ranked the breaking of every bond outside a ring, and the usual eliminations, in which an atom or group moves through a ring of up to six to another that then leaves. It sought the saddles of up to six with low products. DFT followed the loss of each ligand from a metal, and what the potential found likeliest of the rest. Retro-ene steps, those that break two bonds of a ring, and most within one alkyl group weren't searched.", "structures": "The lowest few forms of each low spin, and the saddles, were relaxed in PBE0-D3(BJ), which also gave the harmonic vibrations. That used x2c-TZVPPall on C and H, and the energies' basis on other atoms.", "energies": "Single points on those structures, each with a search for lower electronic states, in x2c-TZVPPall (quadruple zeta from K on) with added diffuse functions, and with no counterpoise correction. Open shells are unrestricted, and so is a singlet where that lowers it. Each species has the spin that is lowest in ωB97M-V, which is the main method, and a saddle has the molecule's. ωB97M(2) is a double hybrid, which can fail badly for a partly filled d shell.", "CCSD(T)": "On restricted Hartree–Fock orbitals, in x2c-TZVPPall, plus MP2's change on going to x2c-QZVPPall with added diffuse functions. Hf to Hg instead have cc-pwCVTZ-PP and cc-pwCVQZ-PP, with core potentials. The valence is correlated, with any shells just under it. It isn't extrapolated to a complete basis.", "plane_waves": "Four functionals that are used on metals' surfaces are shown for comparison, and enter no rate. They are PAW single points on the same structures and spins, with 10 Å or more between periodic images, and cutoffs centred on 510 or 570 eV. RPBE has no dispersion, and optB88-vdW is close kin to rev-vdW-DF2, so their agreement shows little.", "thermal_terms": "An ideal gas of rigid rotors with unscaled harmonic vibrations, in one conformer. The entropy of modes under about 100 cm⁻¹ is damped by Grimme's formula. All the methods share these terms, and the spin–orbit shift.", "charges_and_bond_orders": "Intrinsic charges come from the DFT code's own form of intrinsic atomic orbitals, and bond orders are Wiberg–Mayer indices in similar orbitals.", "rates": "A channel with a saddle has transition-state theory's rate, with no tunnelling. One without is a rough ceiling, as no path was calculated: the equilibrium constant, times the rate at which its products would rejoin at every collision of hard spheres 5 Å across. That ceiling and kT/h cap every channel. A barrier to rejoining, a change of spin or the need to line up can make the real rate lower by powers of ten. Each is then slowed to 100 Pa of N2 by Lindemann and Hinshelwood's formula, with strong collisions and harmonic states. They're forward rates alone, and an error of 10 kJ/mol changes one 8-fold at 300 °C. The shared entropies' error can be tenfold too, and isn't in the spread."}, "check_against_measurements": "A check on 9 measured activation energies (of β-hydride elimination from alkyls of B, Al and Ga, and of the decay of SiH4, Si2H6 and GeH4) missed its marks, as only 5 gave a saddle in PBE0. With ωB97M-V added for such saddles, 9 of the same cases give one, and ωB97M-V is off by a mean of 10 kJ/mol (6.3%), and most on Si2H6, whose saddle lies under its products. Its changes between like molecules are 83% off, and too few are clear for a verdict. On 36 measured main-group bond enthalpies (nearly all to H, halogens or alkyls, and none of them to Ga or In), ωB97M-V is off by a mean of 10 kJ/mol (3.1%), and passes the marks that were set beforehand. Against 5 measured rates of silanes' and aluminium alkyls' eliminations at high pressure, the rates were off by a mean factor of 18.1 in ωB97M-V, 19.8 in PBE0-D3(BJ) and 86.0 in r²SCAN-D4. As free-energy barriers, in ωB97M-V, 8 differences between them of over 0.2 eV (0.68 on average) were 29% off, and 100% had the right sign. So ωB97M-V missed our pass mark (tenfold, with differences under 50% off and 85% right in sign). No transition metal's rate was checked, nor the slowing at low pressure.", "searched": {"starts_of_the_molecule": 28, "channels_ranked_by_the_learned_potential": 11, "saddles_sought": 5, "saddles_that_it_found": 4}, "channels": [{"reaction": "Al(N(CH3)2)(CH3)2 → AlH(CH3)2 + CH3NCH2", "how": "H moves from C to Al through a ring of 4 atoms, and the bond between that Al and N breaks", "products_less_the_molecule": {"enthalpy_at_298_K_kJ_per_mol": {"ωB97M-V": 188.6, "PBE0-D3(BJ)": 196.9, "r²SCAN-D4": 193.9, "ωB97M(2)": 188.3, "CCSD(T)": 186.5}, "agreement": "They agree on its sign, and span 10 kJ/mol, or 6% of ωB97M-V's.", "the_same_in_plane_waves": {"rev-vdW-DF2": 178.4, "r²SCAN+rVV10": 196.1, "optB88-vdW": 178.1, "RPBE": 147.5}, "PBE0-D3(BJ)_entropy_at_298_K_and_1_bar_J_per_mol_K": 174}, "saddle": {"notes": "It's the lowest of 16 tries with the learned potential, refined in PBE0-D3(BJ). Only the potential's own saddle, which lies close by, was followed downhill to both sides. In ωB97M-V's enthalpy it lies below the separate products.", "over_the_molecule": {"enthalpy_at_298_K_kJ_per_mol": {"ωB97M-V": 163.7, "PBE0-D3(BJ)": 158.0, "r²SCAN-D4": 146.7, "ωB97M(2)": 166.8, "CCSD(T)": 165.2}, "agreement": "They agree on its sign, and span 20 kJ/mol, or 12% of ωB97M-V's.", "the_same_in_plane_waves": {"rev-vdW-DF2": 141.1, "r²SCAN+rVV10": 146.1, "optB88-vdW": 140.6, "RPBE": 142.1}, "PBE0-D3(BJ)_entropy_at_298_K_and_1_bar_J_per_mol_K": -3}, "in_PBE0-D3(BJ)": {"imaginary_wavenumber_cm⁻¹": 403, "breaking": [{"bond": "C–H", "length_Å": 1.886, "PBE0_order": 0.21}, {"bond": "Al–N", "length_Å": 2.021, "PBE0_order": 0.42}], "forming": [{"bond": "Al–H", "length_Å": 1.696, "PBE0_order": 0.56}], "atoms_Å": "Al 0.000 0.000 0.000; C -1.947 0.160 0.102; H -2.266 0.981 0.750; H -2.394 -0.756 0.498; H -2.389 0.337 -0.883; C 0.986 -1.443 -0.892; H 0.779 -2.412 -0.428; H 2.066 -1.288 -0.883; H 0.676 -1.513 -1.939; C 0.958 1.401 1.536; H 0.756 1.480 -0.337; H 0.074 2.031 1.568; H 1.919 1.919 1.529; N 0.838 0.134 1.834; C 2.069 -0.599 2.076; H 2.310 -0.556 3.141; H 2.920 -0.198 1.513; H 1.940 -1.645 1.805"}}, "forward_rate_at_300_°C": {"log10_per_s_in_100_Pa_of_N2": {"ωB97M-V": -1.9, "PBE0-D3(BJ)": -1.4, "r²SCAN-D4": -0.3, "ωB97M(2)": -2.2, "CCSD(T)": -2.0}, "in_ωB97M-V": {"at_high_pressure": {"log10_per_s": -1.9, "Arrhenius_energy_kJ_per_mol": 170, "log10_of_the_prefactor_per_s": 13.7}, "log10_of_the_share_of_10_Pa_of_this_reactant_that_this_step_alone_would_split_at_equilibrium": -2.0}}}, {"reaction": "Al(N(CH3)2)(CH3)2 → Al(CH3N)(CH3)2 + CH3", "how": "a covalent bond breaks", "products_less_the_molecule": {"enthalpy_at_298_K_kJ_per_mol": {"ωB97M-V": 364.7, "PBE0-D3(BJ)": 354.1, "r²SCAN-D4": 326.6, "ωB97M(2)": 372.7, "CCSD(T)": 365.3}, "agreement": "They agree on its sign, and span 46 kJ/mol, or 13% of ωB97M-V's.", "the_same_in_plane_waves": {"rev-vdW-DF2": 355.8, "r²SCAN+rVV10": 329.1, "optB88-vdW": 347.0, "RPBE": 312.5}, "PBE0-D3(BJ)_entropy_at_298_K_and_1_bar_J_per_mol_K": 181}, "ceiling_on_the_forward_rate_at_300_°C": {"log10_per_s_in_100_Pa_of_N2": {"ωB97M-V": -13.8, "PBE0-D3(BJ)": -12.8, "r²SCAN-D4": -10.3, "ωB97M(2)": -14.5, "CCSD(T)": -13.9}, "in_ωB97M-V": {"at_high_pressure": {"log10_per_s": -13.8, "Arrhenius_energy_kJ_per_mol": 363, "log10_of_the_prefactor_per_s": 19.2}, "log10_of_the_share_of_10_Pa_of_this_reactant_that_this_step_alone_would_split_at_equilibrium": -9.9}}}, {"reaction": "Al(N(CH3)2)(CH3)2 → Al(N(CH3)2)(CH3) + CH3", "how": "a ligand leaves the metal", "products_less_the_molecule": {"enthalpy_at_298_K_kJ_per_mol": {"ωB97M-V": 362.5, "PBE0-D3(BJ)": 335.3, "r²SCAN-D4": 322.0, "ωB97M(2)": 354.4, "CCSD(T)": 347.2}, "agreement": "They agree on its sign, and span 40 kJ/mol, or 11% of ωB97M-V's.", "the_same_in_plane_waves": {"rev-vdW-DF2": 331.3, "r²SCAN+rVV10": 322.7, "optB88-vdW": 329.1, "RPBE": 306.8}, "PBE0-D3(BJ)_entropy_at_298_K_and_1_bar_J_per_mol_K": 155}, "ceiling_on_the_forward_rate_at_300_°C": {"log10_per_s_in_100_Pa_of_N2": {"ωB97M-V": -14.8, "PBE0-D3(BJ)": -12.3, "r²SCAN-D4": -11.1, "ωB97M(2)": -14.0, "CCSD(T)": -13.4}, "in_ωB97M-V": {"at_high_pressure": {"log10_per_s": -14.8, "Arrhenius_energy_kJ_per_mol": 363, "log10_of_the_prefactor_per_s": 18.3}, "log10_of_the_share_of_10_Pa_of_this_reactant_that_this_step_alone_would_split_at_equilibrium": -10.4}}}, {"reaction": "Al(N(CH3)2)(CH3)2 → Al(CH3)2 + N(CH3)2", "how": "a ligand leaves the metal", "products_less_the_molecule": {"enthalpy_at_298_K_kJ_per_mol": {"ωB97M-V": 405.5, "PBE0-D3(BJ)": 376.2, "r²SCAN-D4": 369.1, "ωB97M(2)": 405.6, "CCSD(T)": 404.0}, "agreement": "They agree on its sign, and span 37 kJ/mol, or 9% of ωB97M-V's.", "the_same_in_plane_waves": {"rev-vdW-DF2": 374.8, "r²SCAN+rVV10": 370.7, "optB88-vdW": 375.7, "RPBE": 333.8}, "PBE0-D3(BJ)_entropy_at_298_K_and_1_bar_J_per_mol_K": 187}, "ceiling_on_the_forward_rate_at_300_°C": {"log10_per_s_in_100_Pa_of_N2": {"ωB97M-V": -17.3, "PBE0-D3(BJ)": -14.7, "r²SCAN-D4": -14.0, "ωB97M(2)": -17.3, "CCSD(T)": -17.2}, "in_ωB97M-V": {"at_high_pressure": {"log10_per_s": -17.3, "Arrhenius_energy_kJ_per_mol": 403, "log10_of_the_prefactor_per_s": 19.4}, "log10_of_the_share_of_10_Pa_of_this_reactant_that_this_step_alone_would_split_at_equilibrium": -11.6}}}, {"reaction": "Al(N(CH3)2)(CH3)2 → Al(CH3) + N(CH3)3", "how": "an elimination", "products_less_the_molecule": {"enthalpy_at_298_K_kJ_per_mol": {"ωB97M-V": 254.4, "PBE0-D3(BJ)": 257.3, "r²SCAN-D4": 278.9, "ωB97M(2)": 252.9, "CCSD(T)": 254.5}, "agreement": "They agree on its sign, and span 26 kJ/mol, or 10% of ωB97M-V's.", "the_same_in_plane_waves": {"rev-vdW-DF2": 240.1, "r²SCAN+rVV10": 279.1, "optB88-vdW": 247.2, "RPBE": 231.3}, "PBE0-D3(BJ)_entropy_at_298_K_and_1_bar_J_per_mol_K": 124}, "saddle": "In 48 tries the learned potential found no saddle that joins these, which doesn't show that there is none. It has no rate."}], "these_channels_together": {"conditions": "10 Pa of the vapour in 100 Pa of N2. In ωB97M-V at 300 °C the fastest is Al(N(CH3)2)(CH3)2 → AlH(CH3)2 + CH3NCH2, which has the rate of its saddle. It's for single molecules, with no oligomer counted.", "fastest_of_them_at_300_°C": "the same in every method", "log10_of_the_forward_rate_per_s": {"100 °C": {"ωB97M-V": -10.1, "PBE0-D3(BJ)": -9.3, "r²SCAN-D4": -8.1, "ωB97M(2)": -10.6, "CCSD(T)": -10.3}, "200 °C": {"ωB97M-V": -5.1, "PBE0-D3(BJ)": -4.5, "r²SCAN-D4": -3.3, "ωB97M(2)": -5.5, "CCSD(T)": -5.3}, "300 °C": {"ωB97M-V": -1.9, "PBE0-D3(BJ)": -1.4, "r²SCAN-D4": -0.3, "ωB97M(2)": -2.2, "CCSD(T)": -2.0}, "400 °C": {"ωB97M-V": 0.4, "PBE0-D3(BJ)": 0.9, "r²SCAN-D4": 1.8, "ωB97M(2)": 0.2, "CCSD(T)": 0.3}}, "spread_across_methods_in_powers_of_ten": {"100 °C": 2.5, "200 °C": 2.2, "300 °C": 1.8, "400 °C": 1.6}, "°C_at_which_the_forward_rate_reaches_0.01_per_s": {"ωB97M-V": 295, "PBE0-D3(BJ)": 275, "r²SCAN-D4": 240, "ωB97M(2)": 305, "CCSD(T)": 300}, "°C_at_which_Al(N(CH3)2)(CH3)2 → AlH(CH3)2 + CH3NCH2_alone_would_split_1%_of_10_Pa_of_its_reactant_at_equilibrium": {"ωB97M-V": 300, "PBE0-D3(BJ)": 325, "r²SCAN-D4": 315, "ωB97M(2)": 300, "CCSD(T)": 295}}, "species": [{"species": "Al(N(CH3)2)(CH3)2", "spin_in_ωB97M-V": "singlet", "in_PBE0-D3(BJ)": {"ligands": [{"ligand": "CH3", "count": 2, "distances_Å": {"Al–C": [1.956]}, "summed_bond_order": 0.83, "intrinsic_charge_e": -0.38}, {"ligand": "N(CH3)2", "count": 1, "distances_Å": {"Al–N": [1.781]}, "summed_bond_order": 0.92, "intrinsic_charge_e": -0.38}], "centre's_charge_e": {"intrinsic": 1.15, "Bader": 2.33}, "dipole_moment_D": 0.16, "highest_filled_level_eV": -6.14, "orbital_gap_eV": 5.76, "zero_point_energy_kJ_per_mol": 402.3, "entropy_at_298_K_J_per_mol_K": 404, "atoms_Å": "Al 0.000 0.000 0.000; C -1.606 0.945 -0.594; H -2.264 1.191 0.245; H -2.189 0.354 -1.304; H -1.356 1.891 -1.084; C 0.550 -1.770 -0.625; H 0.610 -2.489 0.197; H 1.540 -1.742 -1.090; H -0.146 -2.175 -1.363; C 0.771 2.120 1.742; H -0.152 2.532 1.330; H 0.662 2.087 2.836; H 1.581 2.829 1.522; N 1.041 0.815 1.193; C 2.255 0.247 1.722; H 2.209 0.134 2.815; H 3.129 0.877 1.501; H 2.441 -0.740 1.294"}}, {"species": "Al(N(CH3)2)(CH3)", "spin_in_ωB97M-V": "doublet", "in_PBE0-D3(BJ)": {"ligands": [{"ligand": "CH3", "count": 1, "distances_Å": {"Al–C": [1.972]}, "summed_bond_order": 0.88, "intrinsic_charge_e": -0.36}, {"ligand": "N(CH3)2", "count": 1, "distances_Å": {"Al–N": [1.786]}, "summed_bond_order": 0.97, "intrinsic_charge_e": -0.36}], "centre's_charge_e": {"intrinsic": 0.73, "Bader": 1.53}, "atoms_Å": "Al 0.000 0.000 0.000; C -1.667 0.676 0.807; H -1.740 1.760 0.669; H -2.557 0.219 0.373; H -1.672 0.475 1.883; C 1.617 1.657 1.666; H 2.124 2.568 1.318; H 2.178 1.286 2.536; H 0.621 1.942 2.010; N 1.537 0.663 0.623; C 2.841 0.270 0.148; H 2.755 -0.481 -0.641; H 3.397 1.125 -0.261; H 3.453 -0.159 0.954"}}, {"species": "CH3", "spin_in_ωB97M-V": "doublet", "in_PBE0-D3(BJ)": {"bond_lengths_Å": {"C–H": [1.08]}, "atoms_Å": "C 0.000 0.000 0.000; H 0.208 0.568 0.894; H -0.318 -1.029 0.076; H 0.110 0.460 -0.970"}}, {"species": "Al(CH3)2", "spin_in_ωB97M-V": "doublet", "in_PBE0-D3(BJ)": {"ligands": [{"ligand": "CH3", "count": 2, "distances_Å": {"Al–C": [1.969]}, "summed_bond_order": 0.87, "intrinsic_charge_e": -0.38}], "centre's_charge_e": {"intrinsic": 0.76, "Bader": 1.49}, "atoms_Å": "Al 0.000 0.000 0.000; C 1.022 0.867 -1.443; H 1.653 1.657 -1.020; H 1.660 0.190 -2.011; H 0.329 1.350 -2.141; C -1.183 1.140 1.086; H -1.712 0.611 1.879; H -0.596 1.945 1.544; H -1.927 1.615 0.437"}}, {"species": "N(CH3)2", "spin_in_ωB97M-V": "doublet", "in_PBE0-D3(BJ)": {"bond_lengths_Å": {"C–H": [1.09, 1.1], "C–N": [1.43]}, "atoms_Å": "C 0.000 0.000 0.000; H 0.303 0.885 -0.580; H 0.842 -0.690 0.051; H -0.813 -0.475 -0.570; N -0.434 0.366 1.310; C -1.540 1.269 1.267; H -2.394 0.826 0.733; H -1.858 1.538 2.274; H -1.280 2.189 0.720"}}, {"species": "Al(CH3N)(CH3)2", "spin_in_ωB97M-V": "doublet", "in_PBE0-D3(BJ)": {"ligands": [{"ligand": "CH3", "count": 2, "distances_Å": {"Al–C": [1.954]}, "summed_bond_order": 0.82, "intrinsic_charge_e": -0.38}, {"ligand": "CH3N", "count": 1, "distances_Å": {"Al–N": [1.748]}, "summed_bond_order": 1.02, "intrinsic_charge_e": -0.37}], "centre's_charge_e": {"intrinsic": 1.13, "Bader": 2.33}, "atoms_Å": "Al 0.000 0.000 0.000; C -1.645 1.036 -0.190; H -1.908 1.526 0.753; H -1.567 1.808 -0.957; H -2.487 0.388 -0.451; C 0.231 -1.464 1.271; H 0.078 -1.118 2.298; H 1.225 -1.912 1.215; H -0.504 -2.255 1.095; C 2.380 0.801 -1.883; H 2.678 0.022 -2.598; H 3.272 1.170 -1.358; H 2.022 1.648 -2.492; N 1.349 0.416 -1.031"}}, {"species": "AlH(CH3)2", "spin_in_ωB97M-V": "singlet", "in_PBE0-D3(BJ)": {"ligands": [{"ligand": "CH3", "count": 2, "distances_Å": {"Al–C": [1.953]}, "summed_bond_order": 0.84, "intrinsic_charge_e": -0.39}, {"ligand": "H", "count": 1, "distances_Å": {"Al–H": [1.594]}, "summed_bond_order": 0.9, "intrinsic_charge_e": -0.25}], "centre's_charge_e": {"intrinsic": 1.03, "Bader": 2.27}, "atoms_Å": "Al 0.000 0.000 0.000; C 1.886 -0.246 0.446; H 1.980 -0.956 1.276; H 2.354 0.683 0.782; H 2.473 -0.646 -0.384; C -0.869 -0.971 -1.455; H -1.599 -1.682 -1.053; H -0.172 -1.534 -2.079; H -1.434 -0.293 -2.103; H -0.877 0.999 0.879"}}, {"species": "CH3NCH2", "spin_in_ωB97M-V": "singlet", "in_PBE0-D3(BJ)": {"bond_lengths_Å": {"C–H": [1.09, 1.1], "C–N": [1.26, 1.44]}, "atoms_Å": "C 0.000 0.000 0.000; H 0.490 0.944 -0.275; H -1.029 0.052 0.350; N 0.572 -1.117 -0.072; C 1.933 -1.149 -0.540; H 2.561 -1.608 0.227; H 1.991 -1.792 -1.421; H 2.336 -0.158 -0.790"}}, {"species": "Al(CH3)", "spin_in_ωB97M-V": "singlet", "in_PBE0-D3(BJ)": {"ligands": [{"ligand": "CH3", "count": 1, "distances_Å": {"Al–C": [1.987]}, "summed_bond_order": 0.87, "intrinsic_charge_e": -0.43}], "centre's_charge_e": {"intrinsic": 0.43, "Bader": 0.8}, "atoms_Å": "Al 0.000 0.000 0.000; C 0.230 0.130 -1.970; H 0.408 -0.853 -2.424; H -0.657 0.555 -2.455; H 1.081 0.768 -2.239"}}, {"species": "N(CH3)3", "spin_in_ωB97M-V": "singlet", "in_PBE0-D3(BJ)": {"bond_lengths_Å": {"C–H": [1.09, 1.11], "C–N": [1.44]}, "atoms_Å": "C 0.000 0.000 0.000; H 1.049 0.236 -0.190; H -0.224 0.260 1.036; H -0.131 -1.092 -0.114; N -0.844 0.758 -0.891; C -0.525 0.485 -2.271; H -0.694 -0.572 -2.547; H -1.140 1.107 -2.925; H 0.523 0.722 -2.465; C -2.240 0.519 -0.619; H -2.467 0.780 0.416; H -2.531 -0.536 -0.778; H -2.857 1.140 -1.270"}}], "relaxed_again_in_plane_waves": {"method": "From the same search, relaxed in rev-vdW-DF2 with the spin held, and with vibrations by finite differences. Its entropy is harmonic, at 1 bar, with softer modes raised to 50 cm⁻¹.", "species": [{"species": "Al(N(CH3)2)(CH3)2", "in_rev-vdW-DF2": {"spin": "singlet", "entropy_at_298_K_J_per_mol_K": 417, "wavenumbers_cm⁻¹_(imaginary_as_negative)": "-14 31 83 130 145 166 206 240 272 294 345 514 568 616 625 670 695 736 984 1054 1081 1130 1160 1189 1190 1263 1396 1404 1405 1410 1410 1423 1428 1436 1454 1473 2858 2864 2881 2892 2932 2933 2996 2996 3001 3002 3011 3013"}}]}, "run_times": ["search over shapes, conformers and spins, with the learned potential OrbMol-v2, 10 runs (4 to 18 atoms): 12 to 82 s each on 4 vCPUs (AMD EPYC, Intel Xeon).", "rev-vdW-DF2 relaxations and vibrations in plane waves, in the DFT code (18 atoms): 1,196 s on 8 vCPUs (AMD EPYC).", "single points in four functionals in plane waves, in the DFT code, 12 runs (4 to 18 atoms): 66 to 237 s each on 8 vCPUs (AMD EPYC).", "PBE0-D3(BJ) relaxations and vibrations, in the DFT code (18 atoms): 63 s on 8 vCPUs (AMD EPYC).", "single points in four functionals, with PBE0's charges and bond orders, in the DFT code, 2 runs (18 atoms): 71 to 80 s each on 8 vCPUs (AMD EPYC, Intel Xeon).", "survey of the ways to fall apart, with the learned potential OrbMol-v2 (18 atoms): 49 s on 4 vCPUs (Intel Xeon).", "CCSD(T) in a triple-zeta basis, and MP2 in a quadruple-zeta one, in the DFT code, 4 runs (14 to 18 atoms): 89 to 225 s each on 16 vCPUs (AMD EPYC).", "PBE0-D3(BJ) relaxations and vibrations, in the DFT code, 9 runs (4 to 14 atoms): 8 to 217 s each on 4 vCPUs (AMD EPYC).", "single points in four functionals, with PBE0's charges and bond orders, in the DFT code, 9 runs (4 to 14 atoms): 8 to 123 s each on 4 vCPUs (AMD EPYC).", "CCSD(T) in a triple-zeta basis, and MP2 in a quadruple-zeta one, in the DFT code, 2 runs (4 to 5 atoms): 4 to 7 s each on 4 vCPUs (AMD EPYC).", "CCSD(T) in a triple-zeta basis, and MP2 in a quadruple-zeta one, in the DFT code, 5 runs (8 to 13 atoms): 9 to 25 s each on 8 vCPUs (AMD EPYC).", "search for a saddle point, with the learned potential OrbMol-v2, 5 runs (18 atoms): 206 to 565 s each on 4 vCPUs (AMD EPYC, Intel Xeon).", "PBE0-D3(BJ) saddle search and vibrations, in the DFT code (18 atoms): 81 s on 8 vCPUs (AMD EPYC)."]}